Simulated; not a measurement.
{"formula": "MgCr2O4", "space_group": "Cmcm", "property": "the elastic constants, and the bulk, shear and Young's moduli", "method": {"name": "small strains, starting from the crystal as relaxed in LAK", "program": "VASP 6.6.1", "run_in": "LAK", "as_run": ["VASP strained the relaxed crystal, in LAK."], "in_general": "The cell is strained slightly along each independent direction, its atoms are relaxed, and the elastic constants are read from the stresses, in the ground state's own method and magnetic order. The moduli are Hill's means for a dense polycrystal at 0 K. They say how a perfect crystal gives at first, and nothing of when it yields or breaks. Our DFT code, VASP or ABINIT gives the forces and stresses, and our own scripts fit the constants to them. Outside our DFT code they also relax the atoms, and they correct VASP's stress for its cutoff."}, "notes": ["VASP strained the relaxed crystal, in LAK."], "values": {"bulk_modulus_in_GPa": 198, "shear_modulus_in_GPa": 99, "Young's_modulus_in_GPa": 255}, "structure": {"cell": {"a": 2.856, "b": 9.597, "c": 9.758}, "sites": [["Mg", "4c", 0, 0.1125, 0.25], ["Cr", "8f", 0, 0.3674, 0.0723], ["O", "4a", 0, 0, 0], ["O", "4c", 0, 0.4634, 0.25], ["O", "8f", 0, 0.2717, 0.6144]], "relaxed_in": "LAK", "starting_structure": "a calculated one from the Materials Project"}, "notes_on_the_results": {"notes": ["Elastic constants in GPa (atoms relaxed under strains of about 1%, x along a and y in the plane of a and b, averaged over magnetic domains): C₁₁ = 394, C₁₂ = 104, C₁₃ = 66.9, C₂₂ = 390, C₂₃ = 138, C₃₃ = 381, C₄₄ = 136, C₅₅ = 37.8, C₆₆ = 103.", "A polycrystal, by Hill's mean: bulk modulus 198 GPa, shear modulus 99.3 GPa, Young's modulus 255 GPa, Poisson's ratio 0.28."]}, "run_times": {"this_calculation": ["The learned potential PET-OMat, finite-difference Hessian to precondition DFT's relaxation, 9 runs (28 atoms): 10 to 11 s each on 4 vCPUs (AMD EPYC), summing to 97 s.", "VASP, LAK relaxation in a fixed cell for the elastic constants, 9 runs (28 atoms, 90 k-points, spin-polarised): from 13 min (2 steps) to 40 min (4 steps) on 32 vCPUs, summing to 3.8 h.", "Together these used 122 vCPU-hours."]}}